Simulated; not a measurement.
{"formula": "Mn2Al3Si3O11(OH)3", "space_group": "P2_1/m", "property": "the elastic constants, and the bulk, shear and Young's moduli", "method": {"name": "small strains, starting from the crystal as relaxed in SCAN", "program": "VASP 6.6.1", "run_in": "SCAN", "as_run": ["VASP strained the relaxed crystal, in SCAN."], "in_general": "The cell is strained slightly along each independent direction, its atoms are relaxed, and the elastic constants are read from the stresses, in the ground state's own method and magnetic order. The moduli are Hill's means for a dense polycrystal at 0 K. They say how a perfect crystal gives at first, and nothing of when it yields or breaks. Our DFT code, VASP or ABINIT gives the forces and stresses, and our own scripts fit the constants to them. Outside our DFT code they also relax the atoms, and they correct VASP's stress for its cutoff.", "caveats": ["This is ideal sursassite. The mineral also holds some Ca, Mg and Fe."]}, "notes": ["VASP strained the relaxed crystal, in SCAN."], "structure": {"cell": {"a": 8.625, "b": 5.733, "c": 9.657, "beta": 109.17}, "sites": [["Mn", "2e", 0.2472, 0.25, 0.3274], ["Mn", "2e", 0.3347, 0.25, 0.6881], ["Al", "2a", 0, 0, 0], ["Al", "2b", 0.5, 0, 0], ["Al", "2c", 0, 0, 0.5], ["H", "2e", 0.0547, 0.25, 0.7329], ["H", "2e", 0.2084, 0.25, 0.9683], ["H", "2e", 0.4473, 0.25, 0.1767], ["Si", "2e", 0.6564, 0.25, 0.4882], ["Si", "2e", 0.7064, 0.25, 0.8057], ["Si", "2e", 0.8073, 0.25, 0.1943], ["O", "2e", 0.0598, 0.25, 0.6313], ["O", "2e", 0.0881, 0.25, 0.9237], ["O", "2e", 0.4122, 0.25, 0.0672], ["O", "2e", 0.4934, 0.25, 0.3505], ["O", "2e", 0.5713, 0.25, 0.893], ["O", "2e", 0.5901, 0.25, 0.6318], ["O", "2e", 0.9127, 0.25, 0.0821], ["O", "2e", 0.9496, 0.25, 0.3605], ["O", "4f", 0.1853, 0.5159, 0.1683], ["O", "4f", 0.2282, 0.5132, 0.4999], ["O", "4f", 0.3087, 0.5218, 0.8323]], "relaxed_in": "SCAN", "starting_structure": "a measured one from the Crystallography Open Database"}, "values": {"bulk_modulus_in_GPa": 147, "shear_modulus_in_GPa": 84, "Young's_modulus_in_GPa": 212}, "notes_on_the_results": {"notes": ["Elastic constants in GPa (atoms relaxed under strains of about 1%, x along a and y in the plane of a and b): C₁₁ = 233, C₁₂ = 95.7, C₁₃ = 88.0, C₂₂ = 305, C₂₃ = 70.5, C₃₃ = 289, C₄₄ = 65.3, C₅₅ = 85.1, C₆₆ = 93.9, C₁₅ = 23.3, C₂₅ = 17.4, C₃₅ = −1.8, C₄₆ = 17.8.", "A polycrystal, by Hill's mean: bulk modulus 147 GPa, shear modulus 84.0 GPa, Young's modulus 212 GPa, Poisson's ratio 0.26."]}, "run_times": {"this_calculation": ["The learned potential PET-OMat, finite-difference Hessian to precondition DFT's relaxation, 9 runs (50 atoms): 20 to 38 s each on 4 vCPUs (AMD EPYC), summing to 4.5 min.", "VASP, SCAN relaxation in a fixed cell for the elastic constants, 9 runs (50 atoms, 50 k-points, spin-polarised): from 49 min (5 steps) to 3.9 h (19 steps) on 32 vCPUs, summing to 20 h.", "Together these used 630 vCPU-hours."]}}